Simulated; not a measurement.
{"subject": "A step of wet etching: the Si–O bond of Si(OH)₂F–OSi(OH)₃, attacked in water by H₂F₃⁻, with 3 further water molecules", "context": "The cluster is a free molecule that stands for one site of SiO₂, with no lattice to hold it. The etchant is met in concentrated HF. Clusters and etchants are crossed systematically, so this needn't be a workable etch, and one step's rate isn't a film's etch rate.", "cluster_smiles": "O[Si](O)(O)[O:2][Si:1](O)(O)F", "etchant_smiles": "[F-:3].F.F", "numbered_atoms": "1 is the centre, 2 leaves it, and 3 or an atom like it attacks. Protons on N, O, S and halogens are free to move, so the names are of the starting forms.", "total_charge": -1, "method": {"search": "A learned potential (OrbMol-v2), with a correction for the solvent that we fitted to DFT, searched at random for the complexes, intermediates and saddles, with protons passing directly or by way of the other molecules. It kept only paths on which the named etchant breaks the named bond, though a water may bind the centre too, and which leave the cluster's other bonds whole. So an attack by another of the molecules, on another bond or on a capping group may be faster. Most of that search ran on a quicker network that we taught to copy the potential, which then refined the lowest. All structures are closed shells, so no path by way of radicals, or of the solid's own electrons and holes, was searched.", "structures_and_vibrations": "B3LYP-D4 in PySCF, in a C-PCM continuum of water with SMD's radii (but at least 2 Å for metals), then converged the lowest candidates, followed each saddle downhill to both its ends by relaxations in short steps, and gave the vibrations, by differences of its forces. Its basis is def2-SVP on H to F, and def2-TZVP on heavier atoms without the main groups' f functions, with diffuse functions on N, chalcogens and halogens. Every structure, vibration and energy here is from DFT or beyond. ", "energies": "Final energies are single points by PySCF, in the def2-TZVPD basis with density fitting, in SMD's continuum of water at 25 °C, with SMD18's radii for Br and I and at least 2 Å for each metal. Elements past Kr have def2's scalar-relativistic core potentials, and there is no other relativity, no spin–orbit coupling and no counterpoise correction. The second continuum is C-PCM, with 1.2 times the van der Waals radii (1.32 Å for H, and at least 2.4 Å for metals) and no surface tensions. The values in a vacuum are on the same structures. There most ions with two or more negative charges don't bind their last electrons, which only the basis holds in. CCSD(T) is a composite estimate of its basis limit in a vacuum, with ωB97M-V's solvation energy added: Hartree–Fock in quadruple zeta, MP2's correlation extrapolated from triple and quadruple zeta (both by PySCF), and Psi4's DLPNO-CCSD(T) less its local MP2 in triple zeta, with its normal cut-offs, but for a tight one on pairs and looser ones on triples. The bases are jun-cc-pV(n+d)Z for H, B to F and Al to Cl, cc-pwCVnZ for the d block, and aug-cc-pwCVnZ less its highest diffuse shell for the heavier p block, with core potentials from Cu on. The d block's outer cores and the heavier p block's d shells are correlated, and other cores are frozen. On 14 small reactions of ours, the local approximation was 0.014 eV (0.6% of their mean size) from canonical CCSD(T) on average, and at most 0.04 eV (3%), and bound every complex a little too weakly.", "charges_and_bond_orders": "Charges, Wiberg's bond orders (both in intrinsic atomic orbitals) and frontier levels are ωB97M-V's in SMD. Atoms are numbered by their lines in that point's own structure, and angles are in degrees.", "free_energies": "A free energy adds to each method's energy the zero-point and thermal terms of a rigid rotor and harmonic oscillator, with Grimme's free-rotor entropy for soft modes, at 1 mol/L. Each state is the lowest arrangement that was found for it, with no symmetry number or entropy of conformers, so values are for one bond. Changes of conformer and of hydrogen bonds, the moves of protons away from an intermediate's centre or within the reactants' and products' complexes, and a metal's uptake of water are all taken to be fast.", "barriers_and_rates": "The barrier is the largest rise in free energy along the path, from the separate reactants, their complex, or any intermediate that is reached before that rise's top. B3LYP-D4, with estimated thermal terms, judges which minima off the path are so reached. But where such a minimum seemed deep enough to raise the barrier, and its way in lay within about 30 kJ/mol of that top, ωB97M-V at 25 °C settles it for all methods. Every method's barrier is along the path that is lowest by ωB97M-V, which needn't be its own lowest. Rates are Eyring's, with no tunnelling or recrossing. The continuum is that of pure water at 25 °C at every temperature, which is a rough stand-in for a hot or concentrated bath, and its own entropy is counted in the energy. Bringing molecules together costs a gas's entropy here, so a barrier from the separate reactants probably grows too fast with temperature, by roughly 15 kJ/mol in 100 K, and these rates give no reliable activation energy."}, "known_errors": "These calculations missed their check against measurements, in every method. On 31 measured rates of molecules in water, ωB97M-V's barriers are 13 kJ/mol (17%) off on average, which is over a hundredfold in rate. It orders 49 of 53 clearly different pairs of molecules' rates rightly, but its differences are about as far off as the measured ones are large. Against 19 etch rates of Si, Ge and their compounds, each taken as one site's barrier, it's 27 kJ/mol (30%) off, and orders only 16 of 21 clear pairs rightly, so it doesn't predict selectivities. Its 22 activation energies are 30 kJ/mol (51%) too low on average. No molecule tested an oxidation, fluoride's attack on Si, or any bond of Si or Ge but Si–O, and nothing tested HfO₂, ZrO₂, a low-k film or any III–V compound but AlN. For Si–O bonds, ωB97M-V's barriers are 13 kJ/mol (19%) too high on average for four methylsiloxanes with H₃O⁺ and OH⁻, but 30 (30%) too low against six etch rates of silica. In our own tests, three new searches in place of the one, with an earlier and less thorough way of following them up, moved 102 barriers by 4 kJ/mol (6%) on average, 13 of them by over 10, and by at most 26. Converging and vibrating the structures again in a triple-zeta basis on every atom moved 21 smaller cases' barriers by 1.2 kJ/mol (1.4%) on average, and by at most 4. The forces leave out the grid's response. Adding it, on a finer grid, moved 34 structures' free energies by 0.3 kJ/mol on average (0.4% of a typical barrier), and by at most 3.", "separate_reactants": {"about": "The zero of every level is the cluster alone at 1 mol/L, and the etchant together with its waters at 1 mol/L, each in the continuum.", "cluster": {"centre": "Si6", "centre's_charge": 2.04, "centre's_neighbours": [{"atoms": "Si6–O5", "group": "O(Si), which leaves", "length_ang": 1.609, "bond_order": 0.73, "charge": -1.03, "hydrogen_bonds_accepted": 0}, {"atoms": "Si6–O7", "group": "OH", "length_ang": 1.621, "bond_order": 0.78, "charge": -0.91, "hydrogen_bonds_accepted": 0, "angle_from_the_leaving_atom": 114}, {"atoms": "Si6–O8", "group": "OH", "length_ang": 1.618, "bond_order": 0.78, "charge": -0.91, "hydrogen_bonds_accepted": 0, "angle_from_the_leaving_atom": 109}, {"atoms": "Si6–F9", "group": "F", "length_ang": 1.608, "bond_order": 0.63, "charge": -0.58, "hydrogen_bonds_accepted": 0, "angle_from_the_leaving_atom": 106}], "highest_filled_eV": -11.588, "lowest_empty_eV": 0.46, "imaginary_modes_counted_as_real_per_cm": ["20i"]}, "etchant_with_its_waters": {"molecules": "HF₂⁻ + HF + 3 H₂O", "highest_filled_eV": -11.493}}, "mechanism": "associative: the centre takes a new group, and the bond breaks afterwards", "lowest_path_found": [{"point": "the reactants' complex", "molecules": "Si₂H₅O₆F + HF₂⁻ + F⁻ + H₃O⁺ + 2 H₂O", "free_energy_at_25_C_kJ_per_mol": {"ωB97M-V": -3.5, "PBE0-D3(BJ)": -12.0, "r²SCAN-D4": -20.7, "LC-ωPBE-D3(BJ)": 1.0, "ωB97M-V in C-PCM": 3.5}, "energy_without_thermal_terms_by_ωB97M-V_kJ_per_mol": -90.2, "centre": "Si6", "centre's_charge": 2.01, "centre's_neighbours": [{"atoms": "Si6–O5", "group": "O(Si), which leaves", "length_ang": 1.616, "bond_order": 0.72, "charge": -1.03, "hydrogen_bonds_accepted": 0}, {"atoms": "Si6–O7", "group": "OH", "length_ang": 1.615, "bond_order": 0.8, "charge": -0.95, "hydrogen_bonds_accepted": 0, "angle_from_the_leaving_atom": 113}, {"atoms": "Si6–O8", "group": "OH", "length_ang": 1.618, "bond_order": 0.79, "charge": -0.94, "hydrogen_bonds_accepted": 0, "angle_from_the_leaving_atom": 110}, {"atoms": "Si6–F9", "group": "F", "length_ang": 1.609, "bond_order": 0.62, "charge": -0.59, "hydrogen_bonds_accepted": 0, "angle_from_the_leaving_atom": 107}]}, {"point": "saddle 1", "what": "Between the two ends of its descents, Si6–F12 forms, H23 moves from O13 to F11 and H27 moves from O15 to F10.", "unstable_mode_per_cm": "182i", "that_mode_mostly_changes": ["Si6–F12"], "free_energy_at_25_C_kJ_per_mol": {"ωB97M-V": 18.6, "PBE0-D3(BJ)": 19.9, "r²SCAN-D4": 5.4, "LC-ωPBE-D3(BJ)": 26.3, "ωB97M-V in C-PCM": 27.1}, "energy_without_thermal_terms_by_ωB97M-V_kJ_per_mol": -63.6, "centre": "Si6", "centre's_charge": 1.97, "centre's_neighbours": [{"atoms": "Si6–O5", "group": "O(Si), which leaves", "length_ang": 1.627, "bond_order": 0.7, "charge": -1.02, "hydrogen_bonds_accepted": 0}, {"atoms": "Si6–O7", "group": "OH", "length_ang": 1.641, "bond_order": 0.75, "charge": -0.91, "hydrogen_bonds_accepted": 0, "angle_from_the_leaving_atom": 117}, {"atoms": "Si6–O8", "group": "OH", "length_ang": 1.64, "bond_order": 0.75, "charge": -0.91, "hydrogen_bonds_accepted": 0, "angle_from_the_leaving_atom": 116}, {"atoms": "Si6–F9", "group": "F", "length_ang": 1.64, "bond_order": 0.56, "charge": -0.62, "hydrogen_bonds_accepted": 0, "angle_from_the_leaving_atom": 100}, {"atoms": "Si6–F12", "group": "F", "length_ang": 2.246, "bond_order": 0.19, "charge": -0.65, "hydrogen_bonds_accepted": 2, "angle_from_the_leaving_atom": 85}], "other_changing_bonds": [{"atoms": "F10–H27", "length_ang": 1.111, "bond_order": 0.44}, {"atoms": "F11–H23", "length_ang": 1.06, "bond_order": 0.49}, {"atoms": "O13–H23", "length_ang": 1.319, "bond_order": 0.33}, {"atoms": "O15–H27", "length_ang": 1.243, "bond_order": 0.39}]}, {"point": "intermediate 1", "what": "an adduct", "molecules": "Si₂H₅O₆F₂⁻ + 2 HF + 3 H₂O", "free_energy_at_25_C_kJ_per_mol": {"ωB97M-V": -1.4, "PBE0-D3(BJ)": 1.0, "r²SCAN-D4": -11.9, "LC-ωPBE-D3(BJ)": 6.7, "ωB97M-V in C-PCM": 6.2}, "energy_without_thermal_terms_by_ωB97M-V_kJ_per_mol": -86.8, "centre": "Si6", "centre's_charge": 1.96, "centre's_neighbours": [{"atoms": "Si6–O5", "group": "O(Si), which leaves", "length_ang": 1.663, "bond_order": 0.66, "charge": -1.02, "hydrogen_bonds_accepted": 0}, {"atoms": "Si6–O7", "group": "OH", "length_ang": 1.671, "bond_order": 0.71, "charge": -0.92, "hydrogen_bonds_accepted": 0, "angle_from_the_leaving_atom": 119}, {"atoms": "Si6–O8", "group": "OH", "length_ang": 1.688, "bond_order": 0.66, "charge": -0.87, "hydrogen_bonds_accepted": 1, "angle_from_the_leaving_atom": 118}, {"atoms": "Si6–F9", "group": "F", "length_ang": 1.721, "bond_order": 0.49, "charge": -0.66, "hydrogen_bonds_accepted": 0, "angle_from_the_leaving_atom": 91}, {"atoms": "Si6–F12", "group": "F", "length_ang": 1.729, "bond_order": 0.46, "charge": -0.62, "hydrogen_bonds_accepted": 1, "angle_from_the_leaving_atom": 92}]}, {"point": "saddle 2", "what": "Between the two ends of its descents, H28 moves from O15 to O5.", "unstable_mode_per_cm": "436i", "that_mode_mostly_changes": ["O15–H28", "O5–H28"], "free_energy_at_25_C_kJ_per_mol": {"ωB97M-V": 18.2, "PBE0-D3(BJ)": 23.5, "r²SCAN-D4": 7.9, "LC-ωPBE-D3(BJ)": 28.0, "ωB97M-V in C-PCM": 22.9}, "energy_without_thermal_terms_by_ωB97M-V_kJ_per_mol": -63.3, "centre": "Si6", "centre's_charge": 1.97, "centre's_neighbours": [{"atoms": "Si6–O5", "group": "OH(Si), which leaves", "length_ang": 1.884, "bond_order": 0.4, "charge": -0.91, "hydrogen_bonds_accepted": 0}, {"atoms": "Si6–O7", "group": "OH", "length_ang": 1.647, "bond_order": 0.75, "charge": -0.93, "hydrogen_bonds_accepted": 0, "angle_from_the_leaving_atom": 92}, {"atoms": "Si6–O8", "group": "OH", "length_ang": 1.666, "bond_order": 0.7, "charge": -0.9, "hydrogen_bonds_accepted": 0, "angle_from_the_leaving_atom": 86}, {"atoms": "Si6–F9", "group": "F", "length_ang": 1.635, "bond_order": 0.59, "charge": -0.6, "hydrogen_bonds_accepted": 0, "angle_from_the_leaving_atom": 86}, {"atoms": "Si6–F10", "group": "F", "length_ang": 1.689, "bond_order": 0.52, "charge": -0.64, "hydrogen_bonds_accepted": 0, "angle_from_the_leaving_atom": 176}], "other_changing_bonds": [{"atoms": "O5–H28", "length_ang": 1.161, "bond_order": 0.46}, {"atoms": "O15–H28", "length_ang": 1.269, "bond_order": 0.37}]}, {"point": "intermediate 2", "what": "an adduct", "molecules": "Si₂H₆O₆F₂ + HF₂⁻ + 3 H₂O", "free_energy_at_25_C_kJ_per_mol": {"ωB97M-V": 16.6, "PBE0-D3(BJ)": 21.5, "r²SCAN-D4": 7.4, "LC-ωPBE-D3(BJ)": 27.1, "ωB97M-V in C-PCM": 20.4}, "energy_without_thermal_terms_by_ωB97M-V_kJ_per_mol": -69.7, "centre": "Si6", "centre's_charge": 1.98, "centre's_neighbours": [{"atoms": "Si6–O5", "group": "OH(Si), which leaves", "length_ang": 1.934, "bond_order": 0.36, "charge": -0.88, "hydrogen_bonds_accepted": 0}, {"atoms": "Si6–O7", "group": "OH", "length_ang": 1.661, "bond_order": 0.7, "charge": -0.9, "hydrogen_bonds_accepted": 1, "angle_from_the_leaving_atom": 85}, {"atoms": "Si6–O8", "group": "OH", "length_ang": 1.638, "bond_order": 0.77, "charge": -0.93, "hydrogen_bonds_accepted": 0, "angle_from_the_leaving_atom": 91}, {"atoms": "Si6–F9", "group": "F", "length_ang": 1.632, "bond_order": 0.59, "charge": -0.6, "hydrogen_bonds_accepted": 0, "angle_from_the_leaving_atom": 85}, {"atoms": "Si6–F10", "group": "F", "length_ang": 1.678, "bond_order": 0.54, "charge": -0.64, "hydrogen_bonds_accepted": 0, "angle_from_the_leaving_atom": 175}]}, {"point": "saddle 3", "what": "Between the two ends of its descents, Si6–O5 breaks.", "unstable_mode_per_cm": "117i", "that_mode_mostly_changes": ["O5–Si6"], "free_energy_at_25_C_kJ_per_mol": {"ωB97M-V": 20.2, "PBE0-D3(BJ)": 26.3, "r²SCAN-D4": 12.3, "LC-ωPBE-D3(BJ)": 33.7, "ωB97M-V in C-PCM": 25.3}, "energy_without_thermal_terms_by_ωB97M-V_kJ_per_mol": -64.9, "centre": "Si6", "centre's_charge": 2.0, "centre's_neighbours": [{"atoms": "Si6–O5", "group": "OH(Si), which leaves", "length_ang": 2.198, "bond_order": 0.24, "charge": -0.88, "hydrogen_bonds_accepted": 0}, {"atoms": "Si6–O7", "group": "OH", "length_ang": 1.648, "bond_order": 0.71, "charge": -0.88, "hydrogen_bonds_accepted": 1, "angle_from_the_leaving_atom": 82}, {"atoms": "Si6–O8", "group": "OH", "length_ang": 1.614, "bond_order": 0.81, "charge": -0.93, "hydrogen_bonds_accepted": 0, "angle_from_the_leaving_atom": 87}, {"atoms": "Si6–F9", "group": "F", "length_ang": 1.614, "bond_order": 0.61, "charge": -0.59, "hydrogen_bonds_accepted": 0, "angle_from_the_leaving_atom": 80}, {"atoms": "Si6–F10", "group": "F", "length_ang": 1.647, "bond_order": 0.57, "charge": -0.62, "hydrogen_bonds_accepted": 0, "angle_from_the_leaving_atom": 175}]}, {"point": "the products' complex", "molecules": "SiH₂O₂F₃⁻ + SiH₄O₄ + HF + 3 H₂O", "free_energy_at_25_C_kJ_per_mol": {"ωB97M-V": -16.4, "PBE0-D3(BJ)": -8.7, "r²SCAN-D4": -21.0, "LC-ωPBE-D3(BJ)": -1.9, "ωB97M-V in C-PCM": -12.4}, "energy_without_thermal_terms_by_ωB97M-V_kJ_per_mol": -106.1, "centre": "Si6", "centre's_charge": 2.01, "centre's_neighbours": [{"atoms": "Si6–O5", "group": "OH(Si), which leaves", "length_ang": 3.875, "bond_order": 0, "charge": -0.91, "hydrogen_bonds_accepted": 1}, {"atoms": "Si6–O7", "group": "OH", "length_ang": 1.672, "bond_order": 0.69, "charge": -0.9, "hydrogen_bonds_accepted": 1}, {"atoms": "Si6–O8", "group": "OH", "length_ang": 1.68, "bond_order": 0.66, "charge": -0.84, "hydrogen_bonds_accepted": 1}, {"atoms": "Si6–F9", "group": "F", "length_ang": 1.693, "bond_order": 0.52, "charge": -0.65, "hydrogen_bonds_accepted": 0}, {"atoms": "Si6–F10", "group": "F", "length_ang": 1.638, "bond_order": 0.6, "charge": -0.6, "hydrogen_bonds_accepted": 0}, {"atoms": "Si6–F11", "group": "F", "length_ang": 1.711, "bond_order": 0.48, "charge": -0.62, "hydrogen_bonds_accepted": 1}]}], "barrier": {"at_25_C_kJ_per_mol": {"ωB97M-V": 23.6, "PBE0-D3(BJ)": 38.2, "r²SCAN-D4": 33.0, "LC-ωPBE-D3(BJ)": 33.7, "ωB97M-V in C-PCM": 27.1}, "range_over_the_methods_kJ_per_mol": 14.6, "that_range_as_percent_of_ωB97M-V's_barrier": 62, "by_ωB97M-V_it_runs": "from the reactants' complex to saddle 3", "its_parts_by_ωB97M-V_kJ_per_mol": {"energy_in_a_vacuum": 27.6, "the_continuum": -2.3, "zero_point_energy": -0.8, "thermal_enthalpy": 0.4, "minus_T_times_entropy": -1.2}, "the_same_rise_by_the_structures'_B3LYP-D4_kJ_per_mol": 51.3}, "rates": [{"celsius": 25, "barrier_by_ωB97M-V_kJ_per_mol": 23.6, "log10_of_the_rate_per_second_with_1_mol_per_L_of_etchant": {"ωB97M-V": 8.7, "PBE0-D3(BJ)": 6.1, "r²SCAN-D4": 7.0, "LC-ωPBE-D3(BJ)": 6.9, "ωB97M-V in C-PCM": 8.0}, "log10_of_the_dilute_rate_constant_from_the_separate_reactants_by_ωB97M-V_L_per_mol_s": 9.3}, {"celsius": 80, "barrier_by_ωB97M-V_kJ_per_mol": 32.9, "log10_of_the_rate_per_second_with_1_mol_per_L_of_etchant": {"ωB97M-V": 8.0, "PBE0-D3(BJ)": 7.1, "r²SCAN-D4": 8.0, "LC-ωPBE-D3(BJ)": 6.0, "ωB97M-V in C-PCM": 6.9}}], "another_path": {"mechanism": "associative: the centre takes a new group, and the bond breaks afterwards", "points": ["the reactants' complex", "saddle 1", "intermediate 1", {"point": "saddle 4", "what": "Between the two ends of its descents, Si6–O5 breaks, H21 moves from F12 to F11 and H25 moves from O14 to O5.", "unstable_mode_per_cm": "338i", "that_mode_mostly_changes": ["O5–H25", "O14–H25"], "free_energy_at_25_C_kJ_per_mol": {"ωB97M-V": 25.8, "PBE0-D3(BJ)": 29.0, "r²SCAN-D4": 13.7, "LC-ωPBE-D3(BJ)": 33.2, "ωB97M-V in C-PCM": 39.9}, "energy_without_thermal_terms_by_ωB97M-V_kJ_per_mol": -50.3, "centre": "Si6", "centre's_charge": 1.96, "centre's_neighbours": [{"atoms": "Si6–O5", "group": "O(Si), which leaves", "length_ang": 1.881, "bond_order": 0.42, "charge": -0.96, "hydrogen_bonds_accepted": 1}, {"atoms": "Si6–O7", "group": "OH", "length_ang": 1.659, "bond_order": 0.73, "charge": -0.93, "hydrogen_bonds_accepted": 0, "angle_from_the_leaving_atom": 91}, {"atoms": "Si6–O8", "group": "OH", "length_ang": 1.655, "bond_order": 0.74, "charge": -0.93, "hydrogen_bonds_accepted": 0, "angle_from_the_leaving_atom": 92}, {"atoms": "Si6–F9", "group": "F", "length_ang": 1.69, "bond_order": 0.51, "charge": -0.65, "hydrogen_bonds_accepted": 0, "angle_from_the_leaving_atom": 175}, {"atoms": "Si6–F10", "group": "F", "length_ang": 1.643, "bond_order": 0.57, "charge": -0.61, "hydrogen_bonds_accepted": 0, "angle_from_the_leaving_atom": 86}], "other_changing_bonds": [{"atoms": "O5–H25", "length_ang": 1.291, "bond_order": 0.34}, {"atoms": "F11–H21", "length_ang": 1.247, "bond_order": 0.32}, {"atoms": "F12–H21", "length_ang": 1.063, "bond_order": 0.49}, {"atoms": "O14–H25", "length_ang": 1.142, "bond_order": 0.49}], "other_imaginary_modes_counted_as_real_per_cm": ["45i"]}, "the products' complex"], "barrier_at_25_C_kJ_per_mol": {"ωB97M-V": 29.3, "PBE0-D3(BJ)": 41.0, "r²SCAN-D4": 34.4, "LC-ωPBE-D3(BJ)": 33.2, "ωB97M-V in C-PCM": 39.9}}, "net_reaction": {"about": "That bond's reaction with the neutral reagent, between separate molecules in the continuum with no explicit water, each at 1 mol/L but for water, which is pure. Against eight measured equilibria, ωB97M-V's net reactions are 28 kJ/mol (109%) too favourable for the four in which HF replaces a borate's OH, and 6 (47%) off on average for the rest. Against the NBS tables (Wagman et al., J. Phys. Chem. Ref. Data 11, Suppl. 2, 1982), ωB97M-V in SMD hydrates a lone HF 14 kJ/mol (43%) too weakly, and a water 4 kJ/mol (16%) too strongly, which by itself makes the side with HF too high.", "smiles": "F + O[Si](O)(O)O[Si](O)(O)F >> O[Si](O)(F)F + O[Si](O)(O)O", "free_energy_at_25_C_kJ_per_mol": {"ωB97M-V": -26.9, "PBE0-D3(BJ)": -25.4, "r²SCAN-D4": -29.9, "LC-ωPBE-D3(BJ)": -23.7, "CCSD(T)": -26.3, "ωB97M-V in C-PCM": -23.3}, "energy_without_thermal_terms_by_ωB97M-V_kJ_per_mol": -18.4}, "starts_in_the_search": 10307, "series": ["Si–OSi(OH)₃, with OH or F on the centre, in which what changes is the number of F groups on the centre", "M(OH)₂F–OM(OH)₃, in which what changes is the element M", "Si(OH)₂F–OSi(OH)₃ with each etchant"], "structures_ang": {"the separate cluster": ["O -1.373 -2.008 1.056", "Si -1.193 -0.834 -0.059", "O -0.459 -1.336 -1.431", "O -2.723 -0.322 -0.278", "O -0.245 0.373 0.488", "Si 1.176 1.127 0.499", "O 1.483 1.993 -0.837", "O 2.341 0.025 0.709", "F 1.125 2.130 1.755", "H -0.593 -2.498 1.358", "H -0.848 -2.066 -1.935", "H -2.898 0.391 -0.910", "H 0.929 2.752 -1.075", "H 3.277 0.275 0.660"], "the reactants' complex": ["O -0.737 1.155 1.804", "Si -1.806 0.933 0.586", "O -3.298 1.224 1.186", "O -1.508 1.991 -0.605", "O -1.711 -0.611 0.078", "Si -1.407 -1.809 -0.963", "O -0.727 -1.298 -2.335", "O -0.624 -3.013 -0.217", "F -2.823 -2.424 -1.420", "F 1.102 -2.224 1.563", "F -0.038 -1.012 3.190", "F 1.659 -0.440 -2.121", "O 1.835 1.800 0.898", "O 0.935 2.051 -1.717", "O 2.453 -0.586 0.173", "H -0.527 0.386 2.385", "H -4.071 1.078 0.619", "H -0.620 2.009 -1.055", "H 0.223 -0.971 -2.293", "H 0.039 -2.775 0.484", "H 2.112 -0.583 -0.823", "H 1.235 1.145 -1.994", "H 0.474 -1.567 2.479", "H 0.956 1.679 1.323", "H 1.612 2.116 -0.007", "H 1.105 2.643 -2.465", "H 2.239 0.354 0.537", "H 1.918 -1.253 0.714"], "saddle 1": ["O -0.730 0.970 1.724", "Si -1.873 0.608 0.610", "O -3.326 0.759 1.348", "O -1.811 1.685 -0.610", "O -1.666 -0.916 0.091", "Si -1.296 -1.982 -1.080", "O -1.327 -1.441 -2.629", "O -0.341 -3.240 -0.639", "F -2.702 -2.825 -1.141", "F 0.548 -1.059 2.770", "F 3.372 1.176 1.275", "F 0.692 -0.940 -1.133", "O 1.414 2.418 0.743", "O 0.672 1.579 -1.715", "O 2.085 -1.165 0.991", "H -0.295 0.213 2.199", "H -4.127 0.563 0.839", "H -0.969 1.737 -1.126", "H -0.545 -0.926 -2.879", "H 0.602 -3.026 -0.583", "H 2.652 -0.362 1.073", "H 0.773 0.594 -1.602", "H 2.509 1.749 1.049", "H 0.652 1.969 1.187", "H 1.249 2.252 -0.222", "H 0.948 1.796 -2.617", "H 1.281 -1.131 1.938", "H 1.557 -1.052 0.140"], "intermediate 1": ["O -0.588 1.061 1.603", "Si -1.832 0.704 0.586", "O -3.263 0.637 1.386", "O -1.929 1.921 -0.497", "O -1.665 -0.762 -0.068", "Si -0.784 -1.683 -1.136", "O -1.109 -1.559 -2.770", "O 0.457 -2.645 -0.514", "F -1.889 -2.991 -0.970", "F 0.484 -0.890 3.003", "F 3.270 0.570 0.588", "F 0.405 -0.442 -1.334", "O 1.607 2.269 0.554", "O 0.419 2.150 -1.897", "O 2.026 -1.655 1.390", "H -0.231 0.339 2.179", "H -3.533 1.411 1.902", "H -1.139 2.118 -1.053", "H -1.788 -2.178 -3.072", "H 0.164 -3.532 -0.257", "H 2.511 -0.866 1.045", "H 0.497 1.174 -1.976", "H 2.531 1.336 0.565", "H 0.811 1.883 1.007", "H 1.310 2.383 -0.382", "H 0.567 2.520 -2.780", "H 1.205 -1.253 2.267", "H 1.487 -2.021 0.630"], "saddle 2": ["O 1.285 -1.309 1.032", "Si 0.147 -1.524 -0.121", "O -0.656 -2.873 0.314", "O 0.779 -1.702 -1.613", "O -0.832 -0.178 -0.109", "Si -2.207 0.237 -1.329", "O -1.175 1.108 -2.271", "O -2.425 -1.409 -1.461", "F -2.929 1.017 -0.086", "F -3.512 0.587 -2.342", "F 1.763 2.594 1.297", "F 2.762 0.751 0.340", "O 1.607 0.854 -2.058", "O 0.240 -0.502 3.509", "O -0.554 1.367 1.745", "H 1.929 -0.571 0.852", "H -1.508 -2.974 -0.143", "H 1.159 -0.874 -1.995", "H -0.216 1.082 -2.070", "H -3.099 -1.675 -2.103", "H 0.722 -0.924 2.763", "H 2.251 1.754 0.862", "H 2.149 0.924 -1.235", "H 2.153 1.201 -2.779", "H -0.317 0.784 2.519", "H 0.928 -0.233 4.137", "H 0.257 1.910 1.582", "H -0.702 0.575 0.765"], "intermediate 2": ["O 2.159 -0.208 -0.660", "Si 0.702 -0.245 -1.390", "O 0.117 -1.753 -1.554", "O 0.897 0.484 -2.831", "O -0.377 0.630 -0.458", "Si -2.190 1.199 -0.818", "O -1.770 1.045 -2.417", "O -2.780 -0.040 0.077", "F -1.763 2.558 -0.023", "F -3.716 1.813 -1.151", "F 0.665 -1.625 2.514", "F 2.547 -1.981 1.244", "O -1.221 -2.206 0.749", "O 0.274 0.948 1.921", "O 2.762 1.841 1.196", "H 2.361 -0.907 0.014", "H -0.389 -2.090 -0.770", "H 0.049 0.839 -3.163", "H -2.481 1.247 -3.044", "H 1.674 -1.831 1.861", "H -0.108 0.780 0.566", "H -2.181 -0.767 0.365", "H -0.563 -2.064 1.476", "H -1.702 -3.018 0.968", "H 1.173 1.349 1.830", "H 0.425 0.029 2.252", "H 2.759 2.734 0.820", "H 2.678 1.239 0.426"], "saddle 3": ["O 1.922 1.573 -0.615", "Si 0.953 0.392 -1.163", "O 1.475 -1.082 -0.674", "O 0.888 0.414 -2.787", "O -0.609 0.635 -0.648", "Si -2.618 0.528 -1.532", "O -1.768 0.777 -2.922", "O -2.748 -0.919 -0.831", "F -2.801 1.825 -0.588", "F -4.132 0.587 -2.181", "F 0.178 -1.512 2.731", "F 2.282 -1.346 1.840", "O -0.850 -2.431 0.279", "O -0.855 0.862 1.936", "O 2.993 1.239 1.814", "H 2.357 1.485 0.279", "H 1.872 -1.184 0.228", "H -0.029 0.552 -3.119", "H -2.298 0.819 -3.734", "H 1.201 -1.446 2.329", "H -0.715 0.754 0.352", "H -1.991 -1.397 -0.393", "H -0.663 -2.190 1.208", "H -0.036 -2.149 -0.187", "H -0.491 0.030 2.315", "H -0.298 1.571 2.292", "H 3.957 1.337 1.835", "H 2.826 0.275 1.934"], "the products' complex": ["O 2.378 -0.133 1.235", "Si 1.843 1.400 1.197", "O 2.398 2.050 2.596", "O 2.442 2.306 -0.029", "O 0.206 1.449 1.058", "Si -0.276 0.332 -2.621", "O 0.482 -1.154 -2.728", "O -1.099 0.780 -1.226", "F -1.718 -0.278 -3.263", "F -0.188 1.402 -3.858", "F 1.181 0.982 -2.003", "F -3.067 -0.362 -0.423", "O 1.049 -2.010 -0.091", "O -1.029 -0.099 2.824", "O -1.514 -2.102 1.019", "H 1.875 -0.831 0.721", "H 2.312 3.006 2.726", "H 2.101 2.040 -0.907", "H -0.076 -1.851 -3.105", "H -2.259 0.139 -0.791", "H -1.916 -2.954 1.246", "H -1.877 0.244 3.147", "H 0.919 -1.754 -1.030", "H 0.140 -2.083 0.279", "H -0.307 0.908 1.729", "H -1.259 -0.887 2.275", "H -0.570 1.091 -0.445", "H -2.174 -1.629 0.468"], "saddle 4": ["O 0.402 2.011 0.177", "Si -0.163 0.596 0.746", "O -0.197 0.621 2.375", "O -1.668 0.269 0.184", "O 0.880 -0.611 0.336", "Si 1.040 -2.407 0.870", "O 0.057 -2.885 -0.377", "O 0.498 -2.072 2.398", "F 1.307 -4.021 1.295", "F 2.643 -2.222 0.559", "F 0.325 0.078 -3.315", "F -1.272 -1.110 -2.145", "O -0.077 2.586 -2.395", "O 2.208 -0.205 -1.659", "O -2.255 1.678 3.700", "H 0.206 2.256 -0.770", "H -0.973 1.017 2.859", "H -1.711 -0.180 -0.685", "H -0.334 -2.194 -0.941", "H 0.264 -1.146 2.605", "H -0.551 -0.569 -2.709", "H -3.078 1.190 3.532", "H -0.996 2.852 -2.549", "H 0.013 1.706 -2.828", "H 1.620 -0.373 -0.694", "H 2.731 0.612 -1.580", "H 1.522 -0.061 -2.393", "H -2.444 2.583 3.405"]}, "run_times": ["search by a learned potential (OrbMol-v2) plus a model of solvation (28 atoms): 978 s on 32 vCPUs (AMD EPYC).", "convergence of saddles, with the descents to their ends, by B3LYP-D4 in C-PCM water, in PySCF, 4 runs (28 atoms): 667 to 1,005 s each on 16 vCPUs (AMD EPYC).", "relaxation of the lowest candidates by B3LYP-D4 in C-PCM water, in PySCF, 5 runs (28 atoms): 295 to 549 s each on 16 vCPUs (AMD EPYC, Intel Xeon).", "vibrations by B3LYP-D4 in C-PCM water, in PySCF, 9 runs (28 atoms): 607 to 892 s each on 32 vCPUs (AMD EPYC, Intel Xeon).", "def2-TZVPD single points in PySCF, in four functionals in SMD water, and in ωB97M-V also in C-PCM and a vacuum, 9 runs (28 atoms): 629 to 1,119 s each on 8 vCPUs (AMD EPYC, Intel Xeon).", "search by a learned potential (OrbMol-v2) plus a model of solvation, 2 runs (14 atoms): 110 to 416 s each on 16 vCPUs (AMD EPYC, Intel Xeon).", "relaxation of the lowest candidates by B3LYP-D4 in C-PCM water, in PySCF (14 atoms): 283 s on 8 vCPUs (AMD EPYC).", "vibrations by B3LYP-D4 in C-PCM water, in PySCF (14 atoms): 184 s on 16 vCPUs (AMD EPYC).", "relaxation of the lowest candidates by B3LYP-D4 in C-PCM water, in PySCF, 4 runs (2 to 14 atoms): 12 to 109 s each on 4 vCPUs (AMD EPYC).", "vibrations by B3LYP-D4 in C-PCM water, in PySCF, 4 runs (2 to 14 atoms): 7 to 177 s each on 4 vCPUs (AMD EPYC).", "search by a learned potential (OrbMol-v2) plus a model of solvation, 3 runs (2 to 9 atoms): 11 to 208 s each on 4 vCPUs (AMD EPYC).", "def2-TZVPD single points in PySCF, in four functionals in SMD water, and in ωB97M-V also in C-PCM and a vacuum, 5 runs (2 to 14 atoms): 11 to 247 s each on 4 vCPUs (AMD EPYC, Intel Xeon)."]}